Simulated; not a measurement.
{"formula": "CdCrPuO6", "space_group": "P-31c", "property": "electric field gradients and quadrupole couplings", "method": {"name": "r²SCAN+U (U = 1 eV on Cr and 1 eV on Pu)", "program": "dft", "known_error": "In our tests on 74 crystals, none a known magnet or with a U, 83 quadrupole couplings lay typically 10% from the measured ones, but small ones can be far off, and in four salts with nearly degenerate d orbitals Fe's Mössbauer splittings were mostly 1.6 to 3 times too large."}, "notes": ["The gradients are for atoms at rest. Vzz is the tensor's principal value of largest size. A coupling is the size of eQVzz/h, for the isotope's tabulated quadrupole moment Q (Stone, IAEA, INDC(NDS)-0833, 2021).", "Spin–orbit coupling is left out, which can move the gradients at and beside Pu. In our tests it moved some heavy elements' by next to nothing, and Bi's in Bi₂Se₃ by over half.", "The gradients are those of the magnetic state, whose order, uneven filling of the orbitals or slight distortion can give a site a gradient or an asymmetry that the structure's symmetry forbids. Where it makes a site's atoms differ, the largest is given. An NQR line leaves out the hyperfine field of that order, which would split it.", "The remaining notes are on the crystal's structure and ground state.", "In our tests on oxides, the gap in r²SCAN with a U missed measured ones by 0.5 eV on average, and was about as often too wide as too narrow.", "r²SCAN+U can choose the wrong magnetic order, or give one to a crystal that really has none."], "caution": "The crystal's structure or ground state is in some doubt; see the notes after the results.", "structure": {"cell": {"a": 5.24, "c": 9.589}, "sites": [["Cd", "2b", 0, 0, 0], ["Cr", "2c", "1/3", "2/3", 0.25], ["Pu", "2d", "2/3", "1/3", 0.25], ["O", "12i", 0.0071, 0.3617, 0.1394]], "relaxed_in": "r²SCAN+U (U = 1 eV on Cr and 1 eV on Pu)", "starting_structure": "a calculated one from the Alexandria database"}, "values": {"sites": {"Cd": {"Vzz_1e21_V_per_m2": -1.18, "asymmetry": 0.0}, "Cr": {"Vzz_1e21_V_per_m2": -0.088, "asymmetry": 0.0, "isotope": "53Cr", "quadrupole_coupling_size_MHz": 0.32, "highest_NQR_line_MHz": 0.16}, "Pu": {"Vzz_1e21_V_per_m2": null}, "O": {"Vzz_1e21_V_per_m2": -5.4, "asymmetry": 0.5, "Vzz_axis": "at 84° to its shortest bond (to Cr)", "isotope": "17O", "quadrupole_coupling_size_MHz": 3.34, "highest_NQR_line_MHz": 0.96}}}, "ground_state": {"method": "r²SCAN+U", "program": "dft", "energy_above_hull_meV_per_atom": 218, "magnetic_order": "ferromagnetic"}, "notes_on_the_results": {"notes": ["In 10²¹ V/m², Vzz comes out as +23.5 (asymmetry 0.00) at Pu. That isn't given as a value, since the f shell may be partly filled, and this calculation can't be relied on for which of its orbitals are filled.", "By Löwdin's projections, O's p orbital along the axis of Vzz holds 1.67 electrons, and the two across it 1.56 each on average. These counts move charge from anions to cations, so they compare only between sites with like neighbours, and to about 0.03 electron. In our tests an imbalance of under 0.2 electron followed the gradient poorly.", "The remaining notes are on the crystal's structure and ground state.", "The ground state's moments on plutonium are the spins alone, without the orbital moments that spin–orbit coupling brings. The real moments on plutonium, and their order, may be quite different, or they may vanish.", "The electrons with a U may settle in several states, and this is the lowest that a search found in this cell."]}, "run_times": {"this_property": ["r²SCAN+U single point with electric field gradients (18 atoms, 192 k-points, spin-polarised): 38 s on 16 vCPUs (Intel Xeon).", "r²SCAN+U single point (18 atoms, 192 k-points, spin-polarised): 37 s on 16 vCPUs (Intel Xeon).", "Together these used 20 vCPU-minutes."]}}